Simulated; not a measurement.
{"subject": "Diffusion of H along the Σ9 (221)[1-10] symmetric tilt boundary of Al (fcc)", "series": ["Solutes and the host's own atoms diffusing along the Σ9 (221)[1-10] symmetric tilt boundary of Al (fcc), in which the moving element changes", "Diffusion of H along grain boundaries of Al (fcc), in which the boundary changes", "Diffusion of H along the Σ9 (221)[1-10] symmetric tilt boundary of metals, in which the host changes"], "method": "Plane-wave PAW r²SCAN, at a cutoff of 510 eV, with no spin–orbit coupling, zero-point energy, tunnelling or entropy. The periodic cell has 160 sites and one defect, 10.2 Å from its images. Its size is fixed, as are the atoms at its second boundary, 13.7 Å away. The perfect crystal's cell has 108 sites, and meshes that are about as dense. A learned potential proposed the defect's forms and the hops between them, some of several atoms at once, within about 4.5 Å of the boundary. An optimiser of ours then relaxed on r²SCAN's forces the forms that might be lowest, and the forms and saddles of the lowest routes, aiming at 0.03 eV/Å, on 4 k-points and with a Gaussian smearing of 0.25 eV. Those runs had no spin. Hops in which atoms pass from site to site in a ring round the cell were left out. Each relaxed hop was traced from end to end, in steps that move no atom by more than about 0.7 Å, so a short one may have no points but its ends and its top. No frequencies were calculated. Each energy is a single point on 22 k-points, with a search for lower electronic states, extrapolated from a smearing of 0.15 eV. There the program solves a few k-points and interpolates to the rest, and the search's trials take a coarser mesh. The other methods are such single points on r²SCAN's deciding structures, on 22 k-points, scaled to their own volume of Al: PBEsol (480 eV, lengths × 1.0048) and RPBE (480 eV, lengths × 1.0177). Lengths, charges and moments are r²SCAN's. A route is a chain of hops that carries H on without end, at least partly along the named direction, and its migration barrier is its highest point over that defect's lowest form. Each activation energy counts from the lowest state in its own cell, so where the boundary binds the mover it can have a higher one than the crystal and still carry more. An activation energy adds the cost of forming that defect from the lowest state of H in the same cell, with the host's atoms taken from or given to the perfect crystal. H was made to travel only as an interstitial.", "known_errors": "In random cases without a gap, a second search, twice as hard and on another potential, changed the easiest direction's value by 0.03 eV on average (2% of the mean value), and by over 0.1 eV in 4 of 32, and the other direction's by 0.02 eV on average (1% of the mean value), and by over 0.1 eV in 3 of 32. In tests, mostly of metals' grain boundaries, a new search in a cell of about twice the area changed the easiest direction's value by 0.15 eV on average (8% of the mean value), and by over 0.1 eV in 7 of 12, and the other direction's by 0.13 eV on average (6% of the mean value), and by over 0.1 eV in 3 of 11. One ordered boundary or interface at 0 K isn't a real one, which is more disordered and has many routes.", "lab_check": "This sort missed its lab check, of activation energies in metals. Differences between guests in one metal were off by 0.41 eV, or 148% of their measured size. Differences between metals' self-diffusion were off by 0.50 eV, or 54% of their measured size. Most guests' measurements are of the triple product, which includes segregation, and were compared with the route's top over the guest in the perfect crystal. The median of three of our higher-energy boundaries stood for a polycrystal. Each was taken in its easiest direction, though a real polycrystal needs the harder ones too.", "clean_boundary": {"method": "r²SCAN", "crystal": "fcc", "sigma": 9, "disorientation_deg": 38.94, "energy_J_m2": 0.585, "excess_volume_A": 0.42, "work_of_separation_J_m2": 1.55, "roomiest_hole_radius_A": 2.22, "roomiest_hole_radius_in_the_bulk_A": 2.0, "repeat_in_coincidence_cells": 1, "found_by": "A search of 1,382 trials on interatomic potentials, ranked by the learned PET-MAD, varied the grains' slide, the boundary's number of atoms and its repeat, at the crystal's composition. r²SCAN relaxed the lowest candidates, and this is the lowest of those that ended soundly, or the simplest that ties with it. Another form lies within 3% of its energy."}, "in_the_perfect_crystal": [{"defect": "H on a site", "searched": {"PET-MAD": {"starts": 5, "forms": 1}, "r²SCAN": {"forms": 1}}, "forms": [{"form": "A", "H": {"neighbours_A": {"Al": [1.84, 1.84, 1.84]}, "next_atom_beyond_those_A": 3.19, "Voronoi_volume_A3": 13.8, "from_the_nearest_Al_site_A": 1.54}, "over_the_lowest_form_eV": {"r²SCAN": 0.0}}], "lowest_form_over_the_lowest_state_of_H_here_eV": {"r²SCAN": 0.32, "PBEsol": 0.42, "RPBE": 0.3}}, {"defect": "H as an interstitial", "searched": {"PET-MAD": {"starts": 23, "forms": 2, "paths": 7}, "r²SCAN": {"forms": 2, "paths": 2, "further_tops_looked_at": 1}}, "forms": [{"form": "A", "H": {"neighbours_A": {"Al": [1.84, 1.85, 1.85, 1.85]}, "next_atom_beyond_those_A": 3.3, "Voronoi_volume_A3": 9.8}, "over_the_lowest_form_eV": {"r²SCAN": 0.0}}], "lowest_form_over_the_lowest_state_of_H_here_eV": {"r²SCAN": 0.0, "PBEsol": 0.0, "RPBE": 0.0}, "main_hops": [{"hop": 1, "between_forms": ["A", "A"], "atoms_that_move_A": [["H", 1.99]], "H_at_the_top": {"neighbours_A": {"Al": [1.78, 1.78, 1.78]}, "next_atom_beyond_those_A": 2.59, "Voronoi_volume_A3": 9.3}, "top_over_its_two_ends_eV": {"r²SCAN": [0.21, 0.21]}, "top_over_the_lowest_form_eV": {"r²SCAN": 0.21}}], "lowest_route_in_any_direction": {"hops_in_a_repeat": 2, "repeat_A": 2.83, "highest_hop": 1, "migration_barrier_eV": {"r²SCAN": 0.21, "PBEsol": 0.17, "RPBE": 0.18}}}], "at_the_boundary": [{"defect": "H on a site", "searched": {"PET-MAD": {"starts": 22, "forms": 5}, "r²SCAN": {"forms": 4}}, "forms": [{"form": "A", "H": {"height_A": 1.39, "neighbours_A": {"Al": [1.8, 1.8, 1.98]}, "next_atom_beyond_those_A": 3.17, "Voronoi_volume_A3": 14.8, "from_the_nearest_Al_site_A": 1.46}, "over_the_lowest_form_eV": {"r²SCAN": 0.0}}], "lowest_form_over_the_lowest_state_of_H_here_eV": {"r²SCAN": 0.48, "PBEsol": 0.58, "RPBE": 0.47}}, {"defect": "H as an interstitial", "searched": {"PET-MAD": {"starts": 70, "forms": 21, "paths": 240}, "r²SCAN": {"forms": 7, "paths": 10, "further_tops_looked_at": 13}}, "forms": [{"form": "A", "H": {"height_A": 0.41, "neighbours_A": {"Al": [1.74, 1.76]}, "next_atom_beyond_those_A": 2.48, "Voronoi_volume_A3": 12.6}, "over_the_lowest_form_eV": {"r²SCAN": 0.0}}, {"form": "B", "H": {"height_A": 1.36, "neighbours_A": {"Al": [1.84, 1.85, 1.86]}, "next_atom_beyond_those_A": 2.45, "Voronoi_volume_A3": 11.7}, "over_the_lowest_form_eV": {"r²SCAN": 0.06}}, {"form": "C", "H": {"height_A": 0.85, "neighbours_A": {"Al": [1.79, 1.88, 1.88]}, "next_atom_beyond_those_A": 2.66, "Voronoi_volume_A3": 11.6}, "over_the_lowest_form_eV": {"r²SCAN": 0.09}}, {"form": "D", "H": {"height_A": 2.07, "neighbours_A": {"Al": [1.82, 1.89, 1.9]}, "next_atom_beyond_those_A": 2.29, "Voronoi_volume_A3": 9.3}, "over_the_lowest_form_eV": {"r²SCAN": 0.35}}], "lowest_form_over_the_lowest_state_of_H_here_eV": {"r²SCAN": 0.0, "PBEsol": 0.0, "RPBE": 0.0}, "main_hops": [{"hop": 1, "between_forms": ["A", "C"], "atoms_that_move_A": [["H", 1.58]], "H_at_the_top": {"height_A": 0.69, "neighbours_A": {"Al": [1.8, 1.88]}, "next_atom_beyond_those_A": 2.23, "Voronoi_volume_A3": 11.6}, "top_over_its_two_ends_eV": {"r²SCAN": [0.14, 0.05]}, "top_over_the_lowest_form_eV": {"r²SCAN": 0.14}}, {"hop": 2, "between_forms": ["A", "B"], "atoms_that_move_A": [["H", 2.03]], "H_at_the_top": {"height_A": 1.03, "neighbours_A": {"Al": [1.82, 1.83]}, "next_atom_beyond_those_A": 2.44, "Voronoi_volume_A3": 11.9}, "top_over_its_two_ends_eV": {"r²SCAN": [0.23, 0.16]}, "top_over_the_lowest_form_eV": {"r²SCAN": 0.23}}, {"hop": 3, "between_forms": ["D", "A"], "atoms_that_move_A": [["H", 2.9]], "H_at_the_top": {"height_A": 1.47, "neighbours_A": {"Al": [1.77, 1.77, 1.78]}, "next_atom_beyond_those_A": 2.78, "Voronoi_volume_A3": 10.2}, "top_over_its_two_ends_eV": {"r²SCAN": [0.04, 0.39]}, "top_over_the_lowest_form_eV": {"r²SCAN": 0.39}}, {"hop": 4, "between_forms": ["D", "B"], "atoms_that_move_A": [["H", 3.02]], "H_at_the_top": {"height_A": 2.68, "neighbours_A": {"Al": [1.77, 1.81, 1.82]}, "next_atom_beyond_those_A": 2.62, "Voronoi_volume_A3": 9.6}, "top_over_its_two_ends_eV": {"r²SCAN": [0.13, 0.42]}, "top_over_the_lowest_form_eV": {"r²SCAN": 0.48}}], "lowest_route_along_[1-10]": {"hops_in_a_repeat": 2, "repeat_A": {"[1-10]": 2.82, "[11-4]": 0.0}, "highest_hop": 1, "migration_barrier_eV": {"r²SCAN": 0.14, "PBEsol": 0.09, "RPBE": 0.13}}, "lowest_route_along_[11-4]": {"hops_in_a_repeat": 6, "repeat_A": {"[1-10]": 8.47, "[11-4]": 8.47}, "highest_hop": 4, "migration_barrier_eV": {"r²SCAN": 0.48, "PBEsol": 0.37, "RPBE": 0.39}}}], "result": {"in the perfect crystal": {"carried_in_r²SCAN_by": "H as an interstitial", "activation_energy_eV": {"r²SCAN": 0.21, "PBEsol": 0.17, "RPBE": 0.18}}, "along [1-10]": {"carried_in_r²SCAN_by": "H as an interstitial", "activation_energy_eV": {"r²SCAN": 0.14, "PBEsol": 0.09, "RPBE": 0.13}}, "along [11-4]": {"carried_in_r²SCAN_by": "H as an interstitial", "activation_energy_eV": {"r²SCAN": 0.48, "PBEsol": 0.37, "RPBE": 0.39}}, "segregation_energy_eV_negative_if_bound": {"r²SCAN": -0.39, "PBEsol": -0.32, "RPBE": -0.32}, "easiest_top_over_the_lowest_state_in_the_perfect_crystal_eV": {"r²SCAN": -0.25, "PBEsol": -0.23, "RPBE": -0.2}, "easiest_direction_less_the_perfect_crystal_eV": {"r²SCAN": -0.07, "PBEsol": -0.08, "RPBE": -0.05}, "agreement": "In r²SCAN and PBEsol the activation energy is lower along the boundary. In RPBE the difference is within 0.05 eV of zero. They span 0.03 eV, or 38% of the largest.", "with_the_segregation_energy_counted": {"about": "That difference plus the segregation energy is the change in the activation energy of the flux of H, while it's dilute and in equilibrium with the perfect crystal. A strongly bound one soon fills its sites, and then gains less.", "easiest_direction_less_the_perfect_crystal_eV": {"r²SCAN": -0.47, "PBEsol": -0.4, "RPBE": -0.37}, "agreement": "The methods agree on the sign. In r²SCAN, PBEsol and RPBE that flux has a lower activation energy along the boundary. They span 0.10 eV, or 21% of the largest."}, "log10_rates": {"about": "The common logarithm of (kT/h) exp(−E/kT), per second, with that activation energy as E. The prefactor is assumed, and entropies and correlation are left out, so it may be off by a few powers of ten.", "at_100_C": {"easiest direction": {"r²SCAN": 11.0, "PBEsol": 11.7, "RPBE": 11.1, "spread": 0.7}, "perfect crystal": {"r²SCAN": 10.1, "PBEsol": 10.6, "RPBE": 10.5, "spread": 0.5}}, "at_400_C": {"easiest direction": {"r²SCAN": 12.1, "PBEsol": 12.5, "RPBE": 12.2, "spread": 0.4}, "perfect crystal": {"r²SCAN": 11.6, "PBEsol": 11.9, "RPBE": 11.8, "spread": 0.3}}}}, "structures": {"of": "H as an interstitial, at the boundary, relaxed in r²SCAN", "cell_A": [[5.6493, 8.4739, 0.0], [-5.6493, 8.4739, 0.0], [0.0, 0.0, 27.4656]], "boundary_at_z_A": 13.73, "symbols": "Al Al Al Al Al Al Al Al Al Al Al Al Al Al Al Al Al Al Al Al Al Al Al Al Al Al Al Al Al Al Al Al Al Al Al Al Al Al Al Al Al Al Al Al Al Al Al Al Al Al Al Al Al Al Al Al Al Al Al Al Al Al Al Al Al Al Al Al Al Al Al Al Al Al Al Al Al Al Al Al Al Al Al Al Al Al Al Al Al Al Al Al Al Al Al Al Al Al Al Al Al Al Al Al Al Al Al Al Al Al Al Al Al Al Al Al Al Al Al Al Al Al Al Al Al Al Al Al Al Al Al Al Al Al Al Al Al Al Al Al Al Al Al Al Al Al Al Al Al Al Al Al Al Al Al Al Al Al Al Al H", "lowest_form_A": [[-1.41, 13.68, 0.6], [-2.82, 15.96, 1.24], [-1.41, 9.91, 1.79], [-2.82, 14.15, 25.67], [-1.41, 11.72, 26.23], [-2.82, 9.44, 26.87], [1.41, 5.2, 0.6], [0.0, 7.48, 1.24], [1.41, 1.44, 1.79], [0.0, 5.68, 25.67], [1.41, 3.25, 26.23], [0.0, 0.96, 26.87], [1.41, 13.68, 0.6], [0.0, 15.96, 1.24], [1.41, 9.91, 1.79], [0.0, 14.15, 25.67], [1.41, 11.72, 26.23], [0.0, 9.44, 26.87], [4.24, 13.68, 0.6], [2.82, 15.96, 1.24], [4.24, 9.91, 1.79], [2.82, 14.15, 25.67], [4.24, 11.72, 26.23], [2.82, 9.44, 26.87], [-2.82, 12.22, 2.51], [-1.41, 14.58, 3.24], [-2.82, 8.49, 3.84], [-1.41, 10.82, 4.52], [-2.82, 13.17, 5.19], [-1.41, 15.56, 5.86], [-2.83, 9.43, 6.52], [-1.42, 11.78, 7.19], [-2.82, 14.13, 7.84], [-1.42, 16.51, 8.52], [-2.83, 10.38, 9.19], [-1.42, 12.72, 9.87], [-2.83, 15.1, 10.46], [-1.42, 8.98, 11.21], [-2.83, 11.29, 11.9], [-1.42, 13.71, 12.49], [-2.84, 16.0, 13.11], [-1.42, 11.72, 14.32], [-2.83, 9.43, 14.99], [-1.42, 15.48, 15.5], [-2.82, 13.17, 16.27], [-1.42, 10.82, 16.98], [-2.83, 16.92, 17.57], [-1.41, 14.59, 18.26], [-2.83, 12.24, 18.94], [-1.42, 9.87, 19.6], [-2.83, 15.99, 20.26], [-1.41, 13.65, 20.94], [-2.83, 11.3, 21.6], [-1.41, 8.92, 22.27], [-2.83, 15.05, 22.94], [-1.41, 12.72, 23.62], [-2.82, 10.34, 24.22], [-1.41, 16.46, 24.96], [0.0, 3.75, 2.51], [1.41, 6.11, 3.24], [0.0, 0.02, 3.84], [1.41, 2.35, 4.52], [0.0, 4.7, 5.19], [1.41, 7.08, 5.85], [-0.0, 0.96, 6.52], [1.41, 3.3, 7.19], [-0.01, 5.66, 7.84], [1.41, 8.04, 8.51], [-0.0, 1.91, 9.19], [1.41, 4.24, 9.84], [-0.01, 6.63, 10.46], [1.41, 0.51, 11.21], [-0.0, 2.82, 11.9], [1.4, 5.24, 12.42], [-0.01, 7.52, 13.11], [1.41, 3.22, 14.3], [-0.0, 0.95, 14.99], [1.41, 7.03, 15.53], [-0.01, 4.7, 16.27], [1.41, 2.36, 16.97], [-0.0, 8.44, 17.57], [1.41, 6.11, 18.27], [-0.01, 3.76, 18.94], [1.41, 1.39, 19.6], [-0.0, 7.52, 20.26], [1.41, 5.17, 20.94], [0.0, 2.82, 21.6], [1.41, 0.45, 22.26], [-0.0, 6.58, 22.94], [1.41, 4.25, 23.62], [0.0, 1.87, 24.22], [1.41, 7.98, 24.96], [-0.0, 12.22, 2.51], [1.41, 14.58, 3.24], [-0.0, 8.49, 3.84], [1.41, 10.82, 4.52], [0.0, 13.17, 5.2], [1.41, 15.55, 5.86], [-0.0, 9.43, 6.52], [1.41, 11.78, 7.2], [-0.0, 14.13, 7.86], [1.41, 16.51, 8.52], [-0.01, 10.38, 9.2], [1.41, 12.71, 9.88], [-0.01, 15.09, 10.48], [1.4, 8.98, 11.2], [-0.0, 11.29, 11.92], [1.41, 13.71, 12.5], [-0.01, 15.99, 13.12], [1.41, 11.74, 14.32], [-0.0, 9.45, 14.96], [1.41, 15.48, 15.51], [-0.0, 13.18, 16.24], [1.41, 10.83, 16.98], [-0.0, 16.91, 17.58], [1.41, 14.58, 18.26], [-0.0, 12.24, 18.93], [1.41, 9.87, 19.6], [-0.0, 15.99, 20.26], [1.41, 13.65, 20.94], [0.0, 11.3, 21.6], [1.41, 8.92, 22.27], [0.0, 15.05, 22.94], [1.41, 12.72, 23.62], [0.0, 10.34, 24.22], [1.41, 16.46, 24.96], [2.82, 12.22, 2.51], [4.24, 14.59, 3.24], [2.82, 8.49, 3.84], [4.24, 10.82, 4.52], [2.82, 13.17, 5.2], [4.23, 15.56, 5.86], [2.82, 9.43, 6.52], [4.23, 11.78, 7.19], [2.82, 14.13, 7.85], [4.23, 16.51, 8.52], [2.82, 10.39, 9.2], [4.23, 12.72, 9.87], [2.82, 15.09, 10.48], [4.23, 8.98, 11.22], [2.82, 11.29, 11.93], [4.23, 13.71, 12.49], [2.82, 15.99, 13.12], [4.24, 11.73, 14.32], [2.82, 9.46, 14.96], [4.24, 15.48, 15.51], [2.82, 13.18, 16.24], [4.23, 10.82, 16.98], [2.82, 16.91, 17.58], [4.23, 14.59, 18.26], [2.82, 12.24, 18.93], [4.23, 9.87, 19.6], [2.82, 16.0, 20.26], [4.23, 13.64, 20.94], [2.82, 11.3, 21.6], [4.24, 8.92, 22.27], [2.82, 15.06, 22.94], [4.24, 12.72, 23.62], [2.82, 10.34, 24.22], [4.24, 16.46, 24.96], [1.42, 4.98, 14.14]], "top_of_the_easiest_route_A": [[-1.41, 13.68, 0.6], [-2.82, 15.96, 1.24], [-1.41, 9.91, 1.79], [-2.82, 14.15, 25.67], [-1.41, 11.72, 26.23], [-2.82, 9.44, 26.87], [1.41, 5.2, 0.6], [0.0, 7.48, 1.24], [1.41, 1.44, 1.79], [0.0, 5.68, 25.67], [1.41, 3.25, 26.23], [0.0, 0.96, 26.87], [1.41, 13.68, 0.6], [0.0, 15.96, 1.24], [1.41, 9.91, 1.79], [0.0, 14.15, 25.67], [1.41, 11.72, 26.23], [0.0, 9.44, 26.87], [4.24, 13.68, 0.6], [2.82, 15.96, 1.24], [4.24, 9.91, 1.79], [2.82, 14.15, 25.67], [4.24, 11.72, 26.23], [2.82, 9.44, 26.87], [-2.83, 12.22, 2.51], [-1.42, 14.58, 3.24], [-2.83, 8.49, 3.84], [-1.42, 10.82, 4.52], [-2.83, 13.16, 5.2], [-1.42, 15.54, 5.86], [-2.84, 9.42, 6.52], [-1.42, 11.76, 7.2], [-2.84, 14.11, 7.86], [-1.43, 16.49, 8.52], [-2.84, 10.36, 9.2], [-1.43, 12.7, 9.88], [-2.85, 15.07, 10.48], [-1.43, 8.96, 11.22], [-2.84, 11.28, 11.92], [-1.44, 13.7, 12.5], [-2.86, 15.96, 13.13], [-1.4, 11.73, 14.32], [-2.79, 9.43, 14.97], [-1.4, 15.5, 15.52], [-2.79, 13.19, 16.26], [-1.39, 10.83, 16.98], [-2.81, 16.93, 17.58], [-1.4, 14.6, 18.26], [-2.81, 12.25, 18.93], [-1.4, 9.88, 19.6], [-2.81, 16.0, 20.26], [-1.4, 13.66, 20.93], [-2.82, 11.3, 21.6], [-1.41, 8.93, 22.26], [-2.82, 15.06, 22.94], [-1.41, 12.73, 23.62], [-2.82, 10.35, 24.22], [-1.41, 16.46, 24.95], [-0.0, 3.74, 2.51], [1.41, 6.11, 3.24], [-0.01, 0.01, 3.84], [1.41, 2.34, 4.52], [-0.01, 4.69, 5.2], [1.4, 7.07, 5.86], [-0.01, 0.94, 6.52], [1.4, 3.29, 7.2], [-0.02, 5.64, 7.86], [1.4, 8.02, 8.52], [-0.02, 1.89, 9.2], [1.39, 4.22, 9.87], [-0.02, 6.6, 10.47], [1.39, 0.49, 11.22], [-0.02, 2.8, 11.92], [1.37, 5.22, 12.48], [-0.03, 7.5, 13.13], [1.48, 3.22, 14.32], [0.02, 1.0, 14.95], [1.42, 7.05, 15.54], [0.03, 4.73, 16.25], [1.43, 2.37, 16.96], [0.01, 8.46, 17.58], [1.42, 6.13, 18.26], [0.01, 3.78, 18.94], [1.42, 1.4, 19.6], [0.01, 7.53, 20.26], [1.42, 5.18, 20.94], [0.01, 2.83, 21.59], [1.42, 0.46, 22.26], [0.0, 6.59, 22.94], [1.42, 4.25, 23.62], [0.0, 1.87, 24.22], [1.42, 7.99, 24.95], [-0.0, 12.22, 2.51], [1.41, 14.58, 3.24], [-0.01, 8.49, 3.84], [1.4, 10.82, 4.52], [-0.01, 13.16, 5.2], [1.4, 15.54, 5.86], [-0.01, 9.42, 6.52], [1.4, 11.76, 7.2], [-0.01, 14.12, 7.86], [1.39, 16.5, 8.52], [-0.02, 10.36, 9.2], [1.39, 12.7, 9.87], [-0.02, 15.08, 10.48], [1.39, 8.96, 11.22], [-0.02, 11.27, 11.92], [1.38, 13.7, 12.48], [-0.02, 15.97, 13.13], [1.42, 11.73, 14.32], [0.03, 9.45, 14.96], [1.42, 15.5, 15.52], [0.02, 13.19, 16.23], [1.43, 10.84, 16.97], [0.01, 16.94, 17.56], [1.42, 14.6, 18.25], [0.01, 12.26, 18.93], [1.43, 9.88, 19.6], [0.01, 16.0, 20.26], [1.42, 13.65, 20.93], [0.01, 11.31, 21.6], [1.42, 8.93, 22.26], [0.0, 15.06, 22.94], [1.42, 12.73, 23.62], [0.0, 10.35, 24.22], [1.42, 16.46, 24.96], [2.82, 12.22, 2.51], [4.23, 14.58, 3.24], [2.82, 8.49, 3.84], [4.23, 10.82, 4.52], [2.82, 13.16, 5.2], [4.23, 15.54, 5.86], [2.81, 9.42, 6.52], [4.22, 11.76, 7.19], [2.81, 14.11, 7.86], [4.22, 16.49, 8.52], [2.8, 10.36, 9.2], [4.22, 12.69, 9.87], [2.8, 15.08, 10.47], [4.21, 8.96, 11.22], [2.79, 11.27, 11.9], [4.2, 13.7, 12.46], [2.8, 15.96, 13.12], [4.21, 11.72, 14.3], [2.84, 9.45, 14.96], [4.24, 15.51, 15.53], [2.85, 13.2, 16.22], [4.26, 10.84, 16.96], [2.84, 16.93, 17.58], [4.25, 14.6, 18.26], [2.84, 12.26, 18.92], [4.25, 9.88, 19.59], [2.84, 16.0, 20.26], [4.24, 13.66, 20.93], [2.83, 11.31, 21.59], [4.24, 8.93, 22.26], [2.83, 15.06, 22.94], [4.24, 12.73, 23.62], [2.83, 10.35, 24.22], [4.24, 16.46, 24.96], [0.42, 4.67, 14.42]]}, "run_times": ["search for forms and paths on the learned potential PET-MAD, 21 runs (108 to 161 atoms): 2 to 2,008 s each on 8 vCPUs (AMD EPYC, Intel Xeon).", "search for forms and paths on the learned potential PET-MAD (161 atoms): 3,797 s on 16 vCPUs (AMD EPYC).", "force constants on the learned potential PET-MAD, from which DFT's optimiser starts, 11 runs (160 to 161 atoms): 48 to 196 s each on 8 vCPUs (AMD EPYC, Intel Xeon).", "r²SCAN relaxations of forms, paths and saddles in the DFT code, 16 runs (160 to 161 atoms): 8 to 62 s each on one H100.", "r²SCAN single point, with a search for lower electronic states, in the DFT code, 9 runs (160 to 161 atoms): 19 to 24 s each on one H100.", "PBEsol stresses of the perfect crystal, for its lattice, in the DFT code (1 atoms): 4 s on 16 vCPUs (AMD EPYC).", "PBEsol single point, with a search for lower electronic states, in the DFT code, 5 runs (160 to 161 atoms): 16 to 20 s each on one H100.", "RPBE stresses of the perfect crystal, for its lattice, in the DFT code (1 atoms): 4 s on 16 vCPUs (AMD EPYC).", "RPBE single point, with a search for lower electronic states, in the DFT code, 5 runs (160 to 161 atoms): 15 to 21 s each on one H100.", "r²SCAN single point, with a search for lower electronic states, in the DFT code (160 atoms): 21 s on one H200.", "r²SCAN relaxations of forms, paths and saddles in the DFT code, 4 runs (108 to 109 atoms): 53 to 282 s each on 8 vCPUs (AMD EPYC).", "r²SCAN single point, with a search for lower electronic states, in the DFT code (108 atoms): 115 s on 16 vCPUs (AMD EPYC).", "PBEsol single point, with a search for lower electronic states, in the DFT code (108 atoms): 13 s on one H200.", "RPBE single point, with a search for lower electronic states, in the DFT code (108 atoms): 16 s on one H200.", "r²SCAN single point, with a search for lower electronic states, in the DFT code, 3 runs (108 to 109 atoms): 123 to 138 s each on 8 vCPUs (AMD EPYC).", "PBEsol single point, with a search for lower electronic states, in the DFT code, 3 runs (108 to 109 atoms): 55 to 62 s each on 8 vCPUs (AMD EPYC).", "RPBE single point, with a search for lower electronic states, in the DFT code, 3 runs (108 to 109 atoms): 65 to 79 s each on 8 vCPUs (AMD EPYC)."]}